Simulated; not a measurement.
{"formula": "CaPb2As2O6", "space_group": "C2/m", "property": "electric field gradients and quadrupole couplings", "method": {"name": "r²SCAN", "program": "dft", "known_error": "In our tests on 74 crystals, 83 quadrupole couplings of various elements lay typically 10% from the measured ones, and within 25% four times in five, though small ones can be far off."}, "notes": ["The gradients are for atoms at rest. Vzz is the tensor's principal value of largest size. A coupling is the size of eQVzz/h, for the isotope's tabulated quadrupole moment Q (Stone, IAEA, INDC(NDS)-0833, 2021). A site's number counts its element's sites in the structure's order.", "Spin–orbit coupling is left out, which can move the gradients at and beside Pb. In our tests it moved some heavy elements' by next to nothing, and Bi's in Bi₂Se₃ by over half.", "We haven't compared a gradient at Pb with measurement, so the known error doesn't cover it.", "The remaining notes are on the crystal's structure and ground state.", "The gap in r²SCAN is typically 20 to 30% too narrow, by our tests.", "With spin–orbit coupling a gap in r²SCAN is usually too narrow, so it needn't be nearer the real one than the gap without."], "caution": "Some of these results are doubtful; see the notes after them.", "values": {"sites": {"Ca": {"Vzz_1e21_V_per_m2": 2.79, "asymmetry": 0.93, "isotope": "43Ca", "quadrupole_coupling_size_MHz": 2.75, "highest_NQR_line_MHz": 0.534}, "Pb": {"Vzz_1e21_V_per_m2": -15.7, "asymmetry": 0.34}, "As": {"Vzz_1e21_V_per_m2": -23.9, "asymmetry": 0.52, "Vzz_axis": "at 49° to its shortest bond (to O)", "isotope": "75As", "quadrupole_coupling_size_MHz": 180, "highest_NQR_line_MHz": 93.9}, "O1": {"Vzz_1e21_V_per_m2": 9.43, "asymmetry": 0.45, "isotope": "17O", "quadrupole_coupling_size_MHz": 5.84, "highest_NQR_line_MHz": 1.69}, "O2": {"Vzz_1e21_V_per_m2": 8.68, "asymmetry": 0.4, "isotope": "17O", "quadrupole_coupling_size_MHz": 5.37, "highest_NQR_line_MHz": 1.57}}}, "structure": {"cell": {"a": 10.545, "b": 5.602, "c": 7.822, "beta": 129.24}, "sites": [["Ca", "2a", 0, 0, 0], ["Pb", "4i", 0.3997, 0, 0.5924], ["As", "4i", 0.2646, 0, 0.8667], ["O", "4i", 0.0646, 0, 0.7612], ["O", "8j", 0.2124, 0.2662, 0.2707]], "relaxed_in": "r²SCAN", "starting_structure": "a calculated one from the Alexandria database"}, "ground_state": {"method": "r²SCAN", "program": "dft", "energy_above_hull_meV_per_atom": 30, "magnetic_order": "none"}, "notes_on_the_results": {"notes": ["By Löwdin's projections, As's p orbital along the axis of Vzz holds 1.00 electrons, and the two across it 0.64 each on average. These counts move charge from anions to cations, so they compare only between sites with like neighbours, and to about 0.03 electron. In our tests such counts followed large changes of a gradient, but not always those of about 10%.", "Where the asymmetry is near 1, Vzz's sign and axis say little."]}, "run_times": {"this_property": ["r²SCAN single point with electric field gradients (11 atoms, 245 k-points): 23 s on 4 vCPUs (Intel Xeon).", "r²SCAN single point (11 atoms, 245 k-points): 30 s on 4 vCPUs (Intel Xeon).", "Together these used 3.5 vCPU-minutes."]}}